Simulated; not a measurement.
{"film": "amorphous Si₂N₂O", "guest": "Zr", "method": "Plane-wave PAW DFT in our DFT code, at Γ, in fixed periodic cells with one added atom of the guest. Many starts were proposed by a learned potential, and r²SCAN found every structure here, with a cutoff of 330 eV, coarse grids and a held total spin. Energies are single points at those structures, with a free spin and the program's search for lower electronic states, in r²SCAN, r²SCAN+rVV10 and PBEsol at 570 eV, and in HSE06 and DD-PBE0 at 510 eV. (The cutoffs are smooth, and the program's warnings quote their upper ends, 10% higher.) Another method may prefer another site, spin or path than r²SCAN's. DD-PBE0 is PBE0 with 1/ε∞ of exact exchange, here 0.3. A full shell with a wide gap was tested for a magnetic state only in r²SCAN. There is no spin–orbit coupling, and no thermal or zero-point term. A cell's highest filled and lowest empty Kohn–Sham levels are given where they lie at the guest, shifted for its images, which can put them outside the gap.", "cells": "The film is modelled by 6 periodic cells, with no surface, which were chosen from 32 for a low energy, a wide gap and few dangling bonds. First the learned potential PET-MAD-S 1.6 quenched 1 from the melt at a median rate of about 60 K/ps, with springs to keep hot anions from pairing; learned NEP potentials quenched 5 from the melt at a median rate of about 4 K/ps and a chosen density, with springs against gas molecules, and the learned PET-MAD-S 1.6 annealed those. r²SCAN, in an earlier build of our DFT code, then aged each by keeping whichever of over 100 local disturbances lowered it, and r²SCAN+rVV10 relaxed it to zero stress. This record uses 3 of them.", "check_against_measurements": "We found no measured energy of solution or charge level to check these against. Ten ions' bonds in silica, two silicate glasses and As₂Se₃ were a mean of 3.7% from those in X-ray absorption, and mostly too long, which missed our mark of 3%. The measured ions have compensating charges nearby, which these lack, and six are in a glass of another composition.", "known_errors": "Cells scatter by a median 0.14 eV, and in 10 trials another seed's first search moved the stablest energy by a mean of 0.15 eV (each about 6% of a typical one), and at worst by 0.65 eV. In cells four times as large, 9 energies at charge +1 moved by a mean of 0.02 eV (about 1%), 16 at +2 by 0.10 eV (2%), and 10 at higher charges by 0.25 eV (5%), and at worst by 0.53 eV. About a tenth of charged sites have a potential that is centred away from the guest, and can be further off. VASP's r²SCAN, at the same structures, differed from 21 energies of solution by a mean of 0.04 eV (1.5%). A search twice as hard found a site over 0.1 eV lower for 16 of 81 charges, and ended that much higher for 3. Real films have rarer and deeper sites, and other defects, than a few small cells do, and their density may differ.", "film_alone": {"atoms_in_a_cell": {"N": 44, "O": 22, "Si": 44}, "density_g_per_cm3": 2.84, "r²SCAN_permittivity_at_Γ_as_a_median_of_three_cells": {"static": 6.3, "optical": 3.3}, "gap_at_Γ_eV": {"r²SCAN": 3.74, "r²SCAN+rVV10": 3.68, "PBEsol": 3.19, "HSE06": 4.68, "DD-PBE0": 5.89}, "flaws_summed_over_these_cells": {"O with 3 bonds": 1, "Si with 5 bonds": 1, "N with 4 bonds": 1, "N with 2 bonds": 1}}, "definitions": "An energy of solution is that of moving one atom from its own crystal (hcp Zr, relaxed in each semilocal method on a dense mesh), or from the vacuum, to the lowest site found in a cell. Any electrons go to or from the middle of that method's gap. A real contact sets another Fermi level, and each eV higher adds the charge × 1 eV, so a negative energy needn't mean that the metal dissolves. A charge is the whole cell's, and needn't be the guest's oxidation state. Its images are corrected by Kumagai and Oba's scheme. Charges from 0 to +3 were tried. A learned potential relaxed over 100 starts in a cell, in its voids and its bonds, and at each charge r²SCAN relaxed the lowest few and some others. In cell 1 r²SCAN also started from low sites found there for Sr and Hf. The guest replaces no atom, so a slow reaction with the film could end lower. A charge has values only if r²SCAN leaves no loose electron, hole or spin in the film in at least half of the cells, though the film's own bonds may take up or give a pair of electrons. A level under 0 or over the gap lies in a band. Two of the film's atoms count as bonded up to 0.33 Å over their covalent radii's sum, unless both are Si, Ge, B or P and they share two or more N, O or C neighbours. A bond is listed as broken or made only if their distance also changes by over 0.5 Å, and a metal's contacts with metals, Si or Ge aren't listed.", "stablest_charge_at_mid-gap": {"r²SCAN": "0", "r²SCAN+rVV10": "0", "PBEsol": "0", "HSE06": "0", "DD-PBE0": "0"}, "its_mean_energy_of_solution_eV": {"from_its_crystal": {"r²SCAN+rVV10": -0.77, "PBEsol": -0.53}, "from_the_free_atom": {"r²SCAN": -6.29, "r²SCAN+rVV10": -6.73, "PBEsol": -7.32, "HSE06": -6.22, "DD-PBE0": -6.22}}, "references'_moments_μB": {"the_free_atom": 4.0}, "mean_charge_levels_over_the_valence_edge_eV": {"r²SCAN": {"+3/+2": -0.38, "+2/+1": 1.35}, "r²SCAN+rVV10": {"+3/+2": -0.36, "+2/+1": 1.36, "+1/0": 1.62}, "PBEsol": {"+3/+2": -0.61, "+2/0": 1.28}, "HSE06": {"+3/+2": 0.33, "+2/+1": 1.98, "+1/0": 2.16}, "DD-PBE0": {"+3/+2": 1.02, "+2/+1": 2.58, "+1/0": 2.81}}, "methods_agree_on": {"the_stablest_charge": true, "the_sign_from_its_crystal": true, "the_sign_from_the_free_atom": true}, "by_charge": {"0": {"mean_from_its_crystal_eV": {"r²SCAN+rVV10": -0.77, "PBEsol": -0.53}, "mean_from_the_free_atom_eV": {"r²SCAN": -6.29, "r²SCAN+rVV10": -6.73, "PBEsol": -7.32, "HSE06": -6.22, "DD-PBE0": -6.22}, "r²SCAN_lowest_sites": {"cell 1": {"from_its_crystal_eV": 0.1, "film's_bonds_changed": {"broken": {"Si–N": 3, "Si–O": 1}, "made": {"Si–Si": 2}}, "neighbours_Å": "O 1.98, N 2.12, N 2.14, N 2.18, N 2.44, N 2.69, N 2.77", "cell's_moment_μB": 0, "lowest_empty_level": {"over_the_film's_valence_edge_eV": 4.16, "share_on_the_guest": 0.42}}, "cell 2": {"film's_bonds_changed": {"broken": {"Si–N": 1, "Si–O": 3}, "made": {"Si–Si": 2}}, "neighbours_Å": "O 1.96, N 2.00, O 2.02, O 2.26, N 2.53, N 3.01", "cell's_moment_μB": 0, "lowest_empty_level": {"over_the_film's_valence_edge_eV": 2.77, "share_on_the_guest": 0.57}, "atoms_within_3.6_Å_of_the_guest_xyz": "O -0.15 0.24 1.94; N 1.94 0.49 -0.01; O -0.15 1.25 -1.58; O 0.58 -1.08 -1.89; N 0.71 -2.41 0.29; Si 0.52 0.38 -2.78; N -1.52 -2.03 1.61; Si -0.46 -1.13 2.79; Si 1.49 -2.40 -1.31; Si 2.62 1.43 -1.29; Si 3.06 0.06 1.23; Si -0.85 -3.23 0.51; N -2.80 1.85 -0.60; N -3.37 -0.68 0.13"}, "cell 3": {"film's_bonds_changed": {"broken": {"Si–N": 4, "Si–O": 1}, "made": {"Si–N": 2, "Si–O": 1, "Si–Si": 1}}, "neighbours_Å": "N 2.04, N 2.08, N 2.08, Si 2.60, N 2.81", "cell's_moment_μB": 0, "highest_filled_level": {"over_the_film's_valence_edge_eV": 0.43, "share_on_the_guest": 0.27}, "lowest_empty_level": {"over_the_film's_valence_edge_eV": 2.94, "share_on_the_guest": 0.5}, "atoms_within_3.6_Å_of_the_guest_xyz": "N 1.00 1.65 0.65; N -1.43 0.84 -1.26; N 1.27 -1.61 -0.38; Si 0.63 0.00 -2.52; N -2.64 0.10 0.97; Si -2.47 1.45 -0.15; Si 0.79 -2.58 -1.68; Si 2.88 -1.36 0.13; N -0.16 -1.61 -2.75; Si 0.06 2.97 1.17; Si -0.84 1.66 -2.60; Si 2.67 1.51 0.98; N -0.72 0.51 3.10; N -1.62 2.74 0.75; N 3.24 0.35 -0.24; Si -2.34 0.42 2.66"}}}, "+1": {"mean_from_its_crystal_eV": {"r²SCAN": -0.34, "r²SCAN+rVV10": -0.55, "PBEsol": -0.14}, "mean_from_the_free_atom_eV": {"r²SCAN": -6.01, "r²SCAN+rVV10": -6.51, "PBEsol": -6.93, "HSE06": -6.05, "DD-PBE0": -6.09}, "r²SCAN_lowest_sites": {"cell 1": {"from_its_crystal_eV": 0.53, "charge_correction_in_that_eV": 0.34, "film's_bonds_changed": {"broken": {"Si–O": 1}}, "neighbours_Å": "O 1.99, N 2.29, Si 2.59, N 2.64, N 2.69, O 2.74, O 2.86, O 2.91", "guest's_Bader_charge_e": 1.88, "cell's_moment_μB": 1.0, "guest's_Hirshfeld_moment_μB": 0.78, "highest_filled_level": {"over_the_film's_valence_edge_eV": 1.9, "share_on_the_guest": 0.67}, "lowest_empty_level": {"over_the_film's_valence_edge_eV": 3.34, "share_on_the_guest": 0.35}}, "cell 2": {"from_its_crystal_eV": -1.62, "charge_correction_in_that_eV": 0.33, "film's_bonds_changed": {"broken": {"Si–N": 1, "Si–O": 2}, "made": {"Si–Si": 1}}, "neighbours_Å": "O 2.00, O 2.05, N 2.12, N 2.78, N 2.90", "cell's_moment_μB": 1.0, "guest's_Hirshfeld_moment_μB": 0.8, "highest_filled_level": {"over_the_film's_valence_edge_eV": 1.85, "share_on_the_guest": 0.72}, "lowest_empty_level": {"over_the_film's_valence_edge_eV": 3.08, "share_on_the_guest": 0.4}}, "cell 3": {"charge_correction_in_that_eV": 0.33, "film's_bonds_changed": {"broken": {"Si–N": 4, "Si–O": 1}, "made": {"Si–N": 2, "Si–O": 1, "Si–Si": 1}}, "neighbours_Å": "N 2.02, N 2.06, N 2.11, N 2.60, Si 2.90, N 2.91", "guest's_Bader_charge_e": 2.24, "cell's_moment_μB": 1.0, "guest's_Hirshfeld_moment_μB": 0.3, "highest_filled_level": {"over_the_film's_valence_edge_eV": -0.25, "share_on_the_guest": 0.23}, "lowest_empty_level": {"over_the_film's_valence_edge_eV": 1.1, "share_on_the_guest": 0.29}, "atoms_within_3.6_Å_of_the_guest_xyz": "N 1.10 1.64 0.42; N -1.23 0.86 -1.41; N 1.37 -1.45 -0.70; N -2.49 0.11 0.74; Si -2.35 1.49 -0.37; Si 0.74 -0.03 -2.80; N -0.57 0.51 2.80; Si 0.19 3.01 0.92; N -1.49 2.77 0.52; Si 3.00 -1.29 -0.13; Si 2.80 1.53 0.75; Si -0.67 1.70 -2.76; Si 0.90 -2.55 -1.92; Si -2.23 0.44 2.44; N -0.06 -1.58 -2.99; N 3.41 0.40 -0.47"}}}, "+2": {"mean_from_its_crystal_eV": {"r²SCAN": 0.17, "r²SCAN+rVV10": -0.07, "PBEsol": 0.1}, "mean_from_the_free_atom_eV": {"r²SCAN": -5.49, "r²SCAN+rVV10": -6.03, "PBEsol": -6.69, "HSE06": -5.69, "DD-PBE0": -5.73}, "r²SCAN_lowest_sites": {"cell 1": {"from_its_crystal_eV": 0.93, "charge_correction_in_that_eV": 1.22, "film's_bonds_changed": {"broken": {"Si–O": 1}}, "neighbours_Å": "O 1.92, N 2.23, N 2.58, N 2.60, O 2.75, O 2.80, O 2.85", "guest's_Bader_charge_e": 2.23, "cell's_moment_μB": 0, "highest_filled_level": {"over_the_film's_valence_edge_eV": -0.46, "share_on_the_guest": 0.28}, "lowest_empty_level": {"over_the_film's_valence_edge_eV": 1.56, "share_on_the_guest": 0.65}, "atoms_within_3.6_Å_of_the_guest_xyz": "O 1.15 0.92 1.23; N -2.10 -0.24 0.69; N -1.11 -2.23 -0.69; N -1.65 -0.09 -2.00; Si -2.04 1.54 0.64; O 0.13 -2.16 1.70; O 0.80 2.41 -1.19; O 1.50 -1.87 -1.53; Si -2.48 -1.11 -0.87; Si 0.77 2.19 2.21; Si 0.10 -2.58 -2.07; Si -1.11 -3.04 0.99; O -0.61 1.76 2.96; Si -2.23 1.49 -2.31; N -2.76 2.09 -0.85"}, "cell 2": {"from_its_crystal_eV": -1.55, "charge_correction_in_that_eV": 1.21, "film's_bonds_changed": {"broken": {"Si–N": 1, "Si–O": 2}, "made": {"Si–Si": 1}}, "neighbours_Å": "O 1.95, O 1.98, N 2.03, N 2.70, N 3.05", "cell's_moment_μB": 0, "lowest_empty_level": {"over_the_film's_valence_edge_eV": 1.97, "share_on_the_guest": 0.66}}, "cell 3": {"charge_correction_in_that_eV": 1.21, "film's_bonds_changed": {"broken": {"Si–N": 3, "Si–O": 1}, "made": {"Si–N": 2, "Si–O": 1, "Si–Si": 1}}, "neighbours_Å": "N 2.01, N 2.05, N 2.24, N 2.46, N 2.46", "cell's_moment_μB": 0, "lowest_empty_level": {"over_the_film's_valence_edge_eV": 0.73, "share_on_the_guest": 0.53}, "atoms_within_3.6_Å_of_the_guest_xyz": "N 1.18 1.63 0.06; N -0.97 0.80 -1.62; N 1.36 -1.17 -1.34; N -0.50 0.51 2.35; N -2.43 0.14 0.38; Si -2.22 1.50 -0.75; Si -2.20 0.47 2.08; Si 0.29 3.04 0.52; N -1.40 2.80 0.13; Si 0.98 -0.15 -3.06; Si 2.89 1.57 0.36; Si 3.07 -1.20 -0.61; Si -0.42 1.64 -3.01; N 0.88 -1.95 2.75"}}}, "+3": {"mean_from_its_crystal_eV": {"r²SCAN": 2.42, "r²SCAN+rVV10": 2.13, "PBEsol": 2.3}, "mean_from_the_free_atom_eV": {"r²SCAN": -3.25, "r²SCAN+rVV10": -3.82, "PBEsol": -4.49, "HSE06": -3.68, "DD-PBE0": -3.8}, "r²SCAN_lowest_sites": {"cell 1": {"from_its_crystal_eV": 2.33, "charge_correction_in_that_eV": 2.43, "film's_bonds_changed": {"broken": {"Si–O": 1}, "made": {"Si–O": 1}}, "neighbours_Å": "O 1.98, O 2.29, O 2.32, O 2.36, N 2.46, N 2.60", "guest's_Bader_charge_e": 2.2, "cell's_moment_μB": 1.0, "guest's_Hirshfeld_moment_μB": 0.77, "highest_filled_level": {"over_the_film's_valence_edge_eV": 0.1, "share_on_the_guest": 0.69}, "lowest_empty_level": {"over_the_film's_valence_edge_eV": 1.44, "share_on_the_guest": 0.63}, "atoms_within_3.6_Å_of_the_guest_xyz": "O -1.00 0.48 1.64; O -0.99 2.01 -0.46; O 1.15 0.25 -2.00; O -0.31 -2.25 -0.62; N 1.19 1.98 0.86; N 2.58 -0.20 0.30; Si 2.38 0.92 1.63; Si -0.26 2.94 0.75; Si 2.70 0.47 -1.32; Si -1.24 1.56 2.82; Si 0.99 -3.37 -0.47"}, "cell 2": {"from_its_crystal_eV": 1.23, "charge_correction_in_that_eV": 2.37, "film's_bonds_changed": {"broken": {"Si–O": 1}}, "neighbours_Å": "O 2.02, O 2.22, N 2.40, N 2.50, N 2.58, N 2.71, O 2.72", "guest's_Bader_charge_e": 2.11, "cell's_moment_μB": 1.0, "guest's_Hirshfeld_moment_μB": 0.77, "highest_filled_level": {"over_the_film's_valence_edge_eV": -0.24, "share_on_the_guest": 0.7}, "lowest_empty_level": {"over_the_film's_valence_edge_eV": 1.46, "share_on_the_guest": 0.64}, "atoms_within_3.6_Å_of_the_guest_xyz": "O 1.01 0.99 -1.44; O 1.58 -0.37 1.52; N -1.75 1.54 -0.55; N -2.35 -0.83 0.19; N -0.35 -2.11 1.45; N -1.62 0.22 2.17; O 1.68 -1.34 -1.67; Si -2.66 0.81 0.85; Si -1.98 -1.53 1.70; Si 1.67 0.06 -2.60; Si 0.77 -1.46 2.72; Si -2.30 1.28 -2.25; Si 0.23 -3.55 0.53"}, "cell 3": {"charge_correction_in_that_eV": 2.48, "film's_bonds_changed": {"broken": {"Si–N": 2}, "made": {"Si–N": 2}}, "neighbours_Å": "N 2.00, N 2.31, N 2.35, N 2.39, N 2.60", "guest's_Bader_charge_e": 2.05, "cell's_moment_μB": 1.0, "guest's_Hirshfeld_moment_μB": 0.64, "highest_filled_level": {"over_the_film's_valence_edge_eV": -1.1, "share_on_the_guest": 0.56}, "lowest_empty_level": {"over_the_film's_valence_edge_eV": 0.41, "share_on_the_guest": 0.64}, "atoms_within_3.6_Å_of_the_guest_xyz": "N 1.08 1.68 -0.11; N 1.24 -1.19 -1.55; N -0.61 0.58 2.20; N -2.39 0.07 0.03; N -0.69 0.92 -2.33; Si -2.07 1.39 -1.15; Si -2.29 0.50 1.79; Si 0.63 -0.14 -2.94; Si 0.19 3.08 0.34; N -1.46 2.78 -0.20; Si 2.78 1.60 0.16; N 0.76 -1.87 2.56; Si 2.94 -1.19 -0.81; Si 0.13 -0.52 3.41; O 2.91 1.04 1.72; N 3.35 0.50 -1.11; N 3.03 -1.70 0.88"}}}}, "doubts": ["Some of these results are doubtful; see the notes after them."], "notes_on_the_results": {"doubts": ["No lower charge than the stablest was tried.", "At charge 0 in cell 2, the guest binds to or undoes a flaw of the cell's own (O with 3 bonds, Si with 5 bonds), which may hold some of the charge, and may be rarer in a real film.", "At charge 0 in cell 3, the guest binds to or undoes a flaw of the cell's own (N with 2 bonds), which may hold some of the charge, and may be rarer in a real film.", "At charge +1 in cell 2, the guest binds to or undoes a flaw of the cell's own (Si with 5 bonds), which may hold some of the charge, and may be rarer in a real film.", "At charge +1 in cell 2, a site that was lower only by the film's own settling was passed over.", "At charge +1 in cell 3, the guest binds to or undoes a flaw of the cell's own (N with 2 bonds), which may hold some of the charge, and may be rarer in a real film.", "At charge +1, the cells' sites rank quite differently in PBEsol than in r²SCAN, so the mean there is probably too high, and its levels unsure.", "At charge +2 in cell 2, the guest binds to or undoes a flaw of the cell's own (Si with 5 bonds), which may hold some of the charge, and may be rarer in a real film.", "At charge +2 in cell 3, the guest binds to or undoes a flaw of the cell's own (N with 2 bonds), which may hold some of the charge, and may be rarer in a real film.", "At charge +2, the cells' sites rank quite differently in PBEsol than in r²SCAN, so the mean there is probably too high, and its levels unsure.", "At charge +3 in cell 2, the guest binds to or undoes a flaw of the cell's own (Si with 5 bonds), which may hold some of the charge, and may be rarer in a real film.", "At charge +3 in cell 3, the guest binds to or undoes a flaw of the cell's own (N with 2 bonds), which may hold some of the charge, and may be rarer in a real film.", "At charge +3, the cells' sites rank quite differently in PBEsol than in r²SCAN, so the mean there is probably too high, and its levels unsure."]}, "run_times": ["the guest's starting places, by geometry alone, 3 runs: 9 to 14 s each on 4 vCPUs (AMD EPYC 9755).", "relaxations with a learned potential, and not DFT, 24 runs (111 atoms): 5 to 27 s each on one shared H100.", "relaxations at each charge, in r²SCAN at the searches' cutoff, in our DFT code, 3 runs (111 atoms): 137 to 156 s each on one H100.", "relaxations at each charge, in r²SCAN at the searches' cutoff, in our DFT code, 5 runs (111 atoms): 339 to 654 s each on 4 vCPUs (AMD EPYC 9755).", "relaxations of the film with the guest taken out, in r²SCAN at the searches' cutoff, in our DFT code, 6 runs (110 atoms): 77 to 780 s each on 4 vCPUs (AMD EPYC 9755).", "single points in r²SCAN, with the search for lower states, in our DFT code, 4 runs (110 atoms): 43 to 170 s each on 8 vCPUs (AMD EPYC 9755).", "single points in r²SCAN, then r²SCAN+rVV10, then PBEsol, with the search for lower states, in our DFT code, 15 runs (110 to 111 atoms): 54 to 365 s each on 8 vCPUs (AMD EPYC, AMD EPYC 9755).", "single points in HSE06, then DD-PBE0, with the search for lower states, in our DFT code, 3 runs (110 atoms): 12 to 15 s each on one H200.", "single points in HSE06, then DD-PBE0, with the search for lower states, in our DFT code, 12 runs (111 atoms): 23 to 61 s each on one H100.", "the free atom in r²SCAN, in our DFT code (1 atoms): 1,480 s on 8 vCPUs (AMD EPYC 9755).", "the free atom in r²SCAN+rVV10, in our DFT code (1 atoms): 1,393 s on 8 vCPUs (AMD EPYC 9755).", "the free atom in PBEsol, in our DFT code (1 atoms): 1,204 s on 8 vCPUs (AMD EPYC 9755).", "the free atom in HSE06, in our DFT code (1 atoms): 2,988 s on 8 vCPUs (AMD EPYC 9755).", "the free atom in DD-PBE0, in our DFT code (1 atoms): 1,453 s on 8 vCPUs (AMD EPYC 9755).", "the guest's own crystal, relaxed in r²SCAN, in our DFT code (2 atoms): 22 s on 8 vCPUs (AMD EPYC 9755).", "the guest's own crystal, relaxed in r²SCAN+rVV10, in our DFT code (2 atoms): 23 s on 8 vCPUs (AMD EPYC 9755).", "the guest's own crystal, relaxed in PBEsol, in our DFT code (2 atoms): 19 s on 8 vCPUs (AMD EPYC 9755)."]}